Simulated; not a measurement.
{"material": "amorphous SiO₂/largely crystalline HfO₂ with an oxide layer of P, at 3.6×10¹⁴ cations/cm²", "family": "thinner and thicker dipole layers between amorphous silica and largely crystalline hafnia", "design": {"dopant": "P", "codopant": null, "share": 50, "cations": 4}, "added_cations_1e14_per_cm2": {"P": 3.63}, "method": "Learned potentials made this structure. NEP89 quenched the two films, and PET-MAD relaxed them, and then, with every mass set to 25 u, melted the middle of the stack at 5000 K, held it at 3200 K for 4.5 ps, cooled it to 1400 K in 9 ps and then to 100 K, and relaxed it. r²SCAN at 500 eV (PAW, Γ point, dipole correction) then relaxed it for up to 12 steps, towards 0.12 eV/Å. Atoms tagged 0 stayed where the potentials put them, and those tagged 2 moved as one body. The undoped stacks' and crystalline oxides' values were calculated beforehand in the DFT code, with the same PAW files. A threshold shift is the vacuum step of a blank, which is the same stack with a layer of HfO₂, less this stack's. In trials with P alone, at eight cations a cell, no chain of bonds joined the silica to the hafnia in 3 of 16 cells. The shift of such a cell is that of two separate faces with the oxide between them, and not of a bonded gate stack. The blank's layer has as many cations as this one. What HSE06 adds to the blank is taken from a blank with eight. No cell was tested for whether bonds still join the silica to the hafnia.", "check_against_measurements": "At this dose the method failed its check. With La, Al and Y, mean shifts from the blank were 0.165 V off, where predicting no shift gives 0.166, though the three came out in the measured order. From the stack with no layer, which wasn't the check's zero, they were 0.05 V off. The measured values were interpolated or scaled from other doses, and the other elements and quantities are unchecked at this one. No measured shift was compared for P.", "limits": "There is no silicon channel, gate metal or fixed charge, and the layer was put at the interface by hand. The potentials have no explicit long-range electrostatics. PET-MAD's energies favour large dipoles more than r²SCAN's do, so it probably exaggerates differences between layers. The slab's free faces can set its gap. The melt's height is fixed by an assumed volume for each oxide, which the added thickness mostly repeats.", "note": "This is one small glass. Its step scatters from glass to glass by 0.6 to 1.2 V, depending on the layer, so only the mean of many is a prediction. A state's shares are as the DFT code divides it among the atoms, and another division would give other shares.", "zero_of_the_shifts": "The blank only adds HfO₂ to HfO₂, which should shift nothing, yet its vacuum step lies 0.21 ± 0.05 V from that of the stack with no layer, for an unknown cause. So the zero of these shifts is unsure by about that much, and those from the blank were mostly more negative than the measured ones.", "threshold_shift_of_all_cells_V": {"mean": -0.43, "standard_error": 0.091, "cells": 123, "mean_from_the_stack_with_no_layer": -0.207}, "r2SCAN": {"vacuum_step_hafnia_less_silica_eV": -0.654, "slab_gap_eV": 4.187, "highest_filled_state_shares": {"O": 0.95, "Si": 0.0, "Hf": 0.05, "P": 0.0}, "lowest_empty_state_shares": {"O": 0.42, "Si": 0.0, "Hf": 0.58, "P": 0.0}, "threshold_shift_V": -1.198, "largest_force_left_eV_per_angstrom": 0.102, "dopants": {"P": {"effective_coordination_number": 3.92, "oxygen_bond_angstrom": 1.533, "share_of_its_oxygens_on_Si": 0.27, "share_of_its_oxygens_on_Hf": 0.67}}, "Si_O_Si_bridges": 44, "oxygens_on_one_Si": 8, "O_O_bonds": 0}, "structure_from_the_learned_potentials": {"cell_angstrom": [10.5, 10.5, 28.0], "elements": "O O O O Si O Si O O O O O Si O O Si Si Si O Si Si O O O Si O Si O O Si O O O Si O O O O O Si Si O O Si O O O O O Si Si O O O O O O Si Si O Si O O O Si Si O O Si O O Si O O Hf Hf O O O O O O O O O Hf Hf O Hf O Hf Hf Hf Hf O O Hf O Hf O O O O O O O O Hf Hf O Hf Hf Hf O O O Hf O O O O O O Hf O Hf O O O O O O Hf Hf O O O Hf O O O O Hf Hf P O O O P O O O O P P O O O", "tags": "10110000110111101011100100001110110111110001000101110100000011100101001011211212112221121211122221221211121222221122222121121111121221211112221211111111111111", "positions_angstrom": [[2.888, 7.809, 10.335], [8.443, 6.073, 7.605], [5.837, 4.232, 12.063], [2.177, 9.801, 12.102], [9.724, 2.888, 8.086], [2.887, 0.908, 7.79], [4.263, 3.494, 6.758], [10.034, 6.24, 5.595], [0.794, 9.21, 9.895], [0.176, 9.884, 13.968], [4.219, 4.968, 6.092], [7.302, 6.736, 10.083], [3.346, 1.847, 9.071], [4.208, 5.589, 10.448], [9.674, 6.145, 10.146], [7.697, 0.242, 5.616], [1.486, 2.737, 11.526], [8.454, 5.959, 5.972], [6.612, 1.905, 10.076], [0.335, 5.027, 9.955], [4.891, 5.562, 11.912], [3.634, 6.554, 7.953], [2.22, 6.694, 5.789], [0.439, 3.916, 11.13], [1.938, 1.7, 6.704], [7.77, 4.581, 5.381], [6.352, 8.117, 5.875], [4.83, 7.526, 5.731], [7.612, 4.289, 9.449], [5.852, 0.513, 10.242], [8.221, 3.067, 11.698], [3.028, 2.708, 6.002], [8.905, 8.848, 8.818], [8.321, 5.777, 9.216], [8.655, 2.882, 6.899], [9.118, 2.073, 9.36], [5.791, 6.886, 12.154], [0.782, 7.663, 12.078], [2.2, 2.265, 10.147], [7.903, 2.842, 10.132], [7.491, 9.409, 8.259], [9.236, 10.458, 5.172], [0.541, 7.594, 7.69], [1.437, 0.225, 13.245], [6.641, 9.567, 5.143], [3.904, 3.24, 8.351], [10.012, 4.357, 8.721], [6.454, 9.852, 9.365], [6.643, 8.289, 7.458], [3.155, 6.418, 9.517], [7.368, 4.098, 12.598], [8.287, 8.052, 12.309], [7.672, 0.173, 7.25], [0.856, 1.516, 12.379], [0.144, 10.117, 7.457], [0.609, 8.67, 5.288], [5.844, 3.1, 6.587], [0.024, 8.908, 8.538], [0.727, 7.261, 6.089], [7.322, 1.73, 5.064], [7.373, 6.892, 11.716], [2.062, 4.655, 14.754], [1.774, 5.563, 9.533], [1.306, 0.767, 5.532], [0.179, 10.134, 5.827], [1.676, 8.587, 11.125], [0.671, 2.4, 7.505], [8.007, 5.562, 12.497], [3.73, 6.478, 6.356], [7.495, 7.1, 5.329], [4.332, 0.886, 9.925], [7.357, 3.101, 5.97], [10.249, 1.864, 19.302], [4.279, 7.757, 17.824], [7.412, 7.212, 22.508], [4.08, 1.364, 15.289], [8.698, 8.65, 15.138], [8.56, 1.963, 22.936], [4.636, 5.297, 19.271], [8.886, 3.714, 21.123], [7.853, 10.187, 17.004], [2.37, 0.717, 14.456], [3.31, 5.459, 22.934], [0.913, 3.71, 20.93], [0.874, 8.962, 22.889], [1.355, 0.603, 18.859], [0.473, 3.718, 18.719], [8.562, 8.961, 22.936], [6.641, 3.427, 18.921], [6.161, 3.715, 20.924], [6.794, 8.573, 15.917], [3.685, 3.631, 18.244], [9.53, 10.376, 15.872], [7.413, 3.712, 22.51], [3.316, 8.966, 22.933], [6.12, 8.964, 22.878], [4.752, 8.965, 21.403], [0.397, 0.103, 17.201], [10.004, 8.963, 21.414], [3.315, 1.963, 22.932], [7.458, 5.397, 18.69], [3.632, 3.712, 21.115], [6.118, 10.221, 11.662], [6.046, 6.802, 15.856], [1.984, 4.772, 17.758], [3.636, 7.213, 21.123], [2.556, 3.477, 12.504], [4.752, 1.964, 21.403], [7.416, 0.211, 22.51], [0.871, 1.964, 22.891], [10.003, 1.964, 21.415], [2.165, 3.711, 22.513], [7.496, 10.272, 19.017], [5.428, 9.641, 18.929], [8.885, 7.216, 21.118], [6.115, 5.463, 22.88], [2.165, 7.212, 22.514], [6.162, 7.211, 20.922], [0.914, 7.215, 20.929], [7.591, 1.712, 18.841], [3.635, 0.215, 21.116], [7.19, 7.842, 17.878], [6.215, 9.356, 14.042], [2.17, 0.212, 22.515], [9.162, 9.001, 19.323], [8.92, 6.994, 18.686], [6.233, 1.72, 15.538], [3.477, 2.316, 16.781], [2.153, 2.374, 18.928], [0.868, 5.467, 22.882], [5.572, 4.132, 17.324], [8.558, 5.465, 22.933], [4.749, 5.462, 21.405], [5.784, 6.217, 17.793], [6.119, 1.965, 22.877], [10.029, 5.377, 19.376], [10.161, 6.9, 17.202], [0.594, 5.459, 16.166], [4.924, 2.357, 19.283], [8.888, 0.212, 21.124], [0.914, 0.212, 20.934], [6.163, 0.212, 20.923], [9.882, 7.887, 13.502], [9.999, 5.466, 21.409], [7.405, 1.992, 14.651], [4.127, 3.243, 14.363], [3.009, 9.92, 18.279], [10.128, 3.966, 16.909], [4.343, 9.28, 17.869], [7.276, 1.035, 13.365], [4.764, 0.806, 13.361], [8.776, 1.656, 15.21], [10.342, 6.326, 14.516], [3.11, 4.191, 13.783], [6.024, 0.046, 13.151], [4.851, 9.832, 16.481], [3.808, 5.454, 13.149], [7.422, 3.446, 14.112]]}, "structure_after_r2SCAN": {"cell_angstrom": [10.5, 10.5, 28.0], "elements": "O O O O Si O Si O O O O O Si O O Si Si Si O Si Si O O O Si O Si O O Si O O O Si O O O O O Si Si O O Si O O O O O Si Si O O O O O O Si Si O Si O O O Si Si O O Si O O Si O O Hf Hf O O O O O O O O O Hf Hf O Hf O Hf Hf Hf Hf O O Hf O Hf O O O O O O O O Hf Hf O Hf Hf Hf O O O Hf O O O O O O Hf O Hf O O O O O O Hf Hf O O O Hf O O O O Hf Hf P O O O P O O O O P P O O O", "tags": "10110000110111101011100100001110110111110001000101110100000011100101001011211212112221121211122221221211121222221122222121121111121221211112221211111111111111", "positions_angstrom": [[2.878, 7.878, 10.309], [8.443, 6.073, 7.605], [5.819, 4.41, 12.056], [2.22, 9.907, 12.056], [9.724, 2.888, 8.086], [2.887, 0.908, 7.79], [4.263, 3.494, 6.758], [10.034, 6.24, 5.595], [0.802, 9.283, 9.867], [0.23, 10.053, 13.928], [4.219, 4.968, 6.092], [7.276, 6.852, 10.007], [3.336, 1.861, 9.071], [4.208, 5.667, 10.41], [9.65, 6.192, 10.105], [7.697, 0.242, 5.616], [1.522, 2.855, 11.52], [8.454, 5.959, 5.972], [6.574, 2.002, 9.984], [0.312, 5.074, 9.934], [4.876, 5.732, 11.876], [3.634, 6.554, 7.953], [2.22, 6.694, 5.789], [0.427, 3.983, 11.122], [1.938, 1.7, 6.704], [7.77, 4.581, 5.381], [6.352, 8.117, 5.875], [4.83, 7.526, 5.731], [7.574, 4.367, 9.41], [5.864, 0.591, 10.193], [8.171, 3.208, 11.653], [3.028, 2.708, 6.002], [8.906, 8.842, 8.805], [8.284, 5.846, 9.204], [8.655, 2.882, 6.899], [9.087, 2.115, 9.366], [5.765, 7.069, 12.072], [0.757, 7.804, 12.051], [2.218, 2.33, 10.149], [7.87, 2.928, 10.096], [7.491, 9.409, 8.259], [9.236, 10.458, 5.172], [0.541, 7.594, 7.69], [1.516, 0.344, 13.215], [6.641, 9.567, 5.143], [3.904, 3.24, 8.351], [10.012, 4.357, 8.721], [6.482, 9.888, 9.379], [6.643, 8.289, 7.458], [3.132, 6.477, 9.507], [7.362, 4.291, 12.535], [8.236, 8.267, 12.18], [7.672, 0.173, 7.25], [0.918, 1.64, 12.388], [0.144, 10.117, 7.457], [0.609, 8.67, 5.288], [5.844, 3.1, 6.587], [0.024, 8.908, 8.538], [0.727, 7.261, 6.089], [7.322, 1.73, 5.064], [7.341, 7.072, 11.632], [1.96, 4.924, 14.612], [1.748, 5.631, 9.523], [1.306, 0.767, 5.532], [0.179, 10.134, 5.827], [1.69, 8.686, 11.104], [0.671, 2.4, 7.505], [7.998, 5.752, 12.399], [3.73, 6.478, 6.356], [7.495, 7.1, 5.329], [4.329, 0.892, 9.894], [7.357, 3.101, 5.97], [10.241, 2.259, 19.154], [4.269, 8.133, 17.682], [7.402, 7.619, 22.365], [4.134, 1.604, 15.242], [8.625, 8.971, 14.986], [8.55, 2.369, 22.793], [4.614, 5.67, 19.118], [8.876, 4.12, 20.98], [7.872, 10.516, 16.898], [2.492, 0.818, 14.394], [3.3, 5.866, 22.79], [0.903, 4.116, 20.787], [0.864, 9.368, 22.745], [1.35, 0.993, 18.74], [0.472, 4.108, 18.604], [8.552, 9.367, 22.793], [6.636, 3.817, 18.778], [6.151, 4.121, 20.78], [6.771, 8.921, 15.825], [3.677, 3.982, 18.084], [9.553, 10.641, 15.783], [7.403, 4.119, 22.366], [3.306, 9.373, 22.789], [6.11, 9.37, 22.734], [4.742, 9.371, 21.26], [0.419, 0.438, 17.084], [9.994, 9.37, 21.271], [3.305, 2.37, 22.789], [7.455, 5.765, 18.552], [3.622, 4.119, 20.972], [6.154, 10.429, 11.658], [6.044, 7.15, 15.728], [1.968, 5.13, 17.592], [3.626, 7.62, 20.98], [2.586, 3.657, 12.45], [4.742, 2.371, 21.259], [7.406, 0.618, 22.366], [0.861, 2.371, 22.748], [9.993, 2.37, 21.272], [2.155, 4.118, 22.37], [7.488, 10.668, 18.915], [5.41, 10.003, 18.826], [8.875, 7.622, 20.975], [6.105, 5.87, 22.737], [2.155, 7.619, 22.37], [6.152, 7.618, 20.778], [0.904, 7.622, 20.786], [7.583, 2.092, 18.71], [3.625, 0.622, 20.973], [7.165, 8.201, 17.769], [6.038, 9.718, 14.03], [2.16, 0.619, 22.371], [9.153, 9.393, 19.184], [8.918, 7.383, 18.552], [6.291, 1.999, 15.496], [3.463, 2.571, 16.684], [2.151, 2.762, 18.814], [0.858, 5.874, 22.738], [5.556, 4.494, 17.177], [8.548, 5.872, 22.789], [4.739, 5.869, 21.262], [5.78, 6.581, 17.662], [6.109, 2.372, 22.733], [10.03, 5.781, 19.235], [10.162, 7.312, 17.065], [0.555, 5.802, 16.054], [4.921, 2.752, 19.147], [8.878, 0.619, 20.98], [0.904, 0.618, 20.79], [6.153, 0.618, 20.78], [9.811, 8.135, 13.412], [9.989, 5.872, 21.265], [7.468, 2.25, 14.61], [4.091, 3.553, 14.374], [2.985, 10.268, 18.206], [10.073, 4.348, 16.815], [4.317, 9.65, 17.78], [7.355, 1.246, 13.357], [4.848, 1.313, 13.211], [8.852, 1.947, 15.154], [10.199, 6.574, 14.416], [3.069, 4.435, 13.724], [6.012, 0.392, 13.101], [4.814, 10.236, 16.404], [3.76, 5.695, 13.078], [7.47, 3.697, 14.063]]}, "run_times": ["melt and quench of 2 cells with the learned potential PET-MAD, 64 runs (158 atoms): 2,179 to 6,415 s each on 4 vCPUs (AMD EPYC, Intel Xeon).", "r²SCAN relaxation, 128 runs (158 atoms): 103 to 735 s each on 16 vCPUs (AMD EPYC, Intel Xeon).", "HSE06 single point, 4 runs (158 atoms): 361 to 470 s each on 16 vCPUs (AMD EPYC)."]}